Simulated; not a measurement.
{"formula": "Zn2AsBr", "space_group": "I-42d", "property": "Bader charges", "method": {"name": "r²SCAN+rVV10, with Bader's analysis of the density", "program": "our DFT code", "known_error": "In our tests on over 100 crystals, our DFT code's and VASP's mean charges of an element differed by 0.01 e in the median, and by about 0.3 e at most, in perchlorates, where our DFT code's match a calculation with all the electrons."}, "notes": ["A Bader charge is not an oxidation state: in a salt it's usually smaller, and in an alloy it also counts how the atoms share the space.", "Our own script averages the atoms' charges, and gives any maximum of the density on a bond between two like atoms of a non-metal or metalloid to those atoms.", "The remaining notes are on the crystal's structure and ground state.", "The gap in r²SCAN+rVV10 is typically 20 to 30% too narrow, by our tests."], "values": {"mean_charges_e": {"Zn": 0.68, "As": -0.77, "Br": -0.6}, "mean_basin_volumes_Å3": {"Zn": 16.8, "As": 30.4, "Br": 33.8}}, "structure": {"cell": {"a": 5.756, "c": 11.805}, "sites": [["Zn", "8d", 0.1973, 0.25, 0.125], ["As", "4a", 0, 0, 0], ["Br", "4b", 0, 0, 0.5]], "relaxed_in": "r²SCAN+rVV10", "starting_structure": "a calculated one from the Alexandria database"}, "ground_state": {"method": "r²SCAN+rVV10", "program": "our DFT code", "energy_above_hull_meV_per_atom": 17, "magnetic_order": "none"}, "run_times": {"this_property": ["Our DFT code, r²SCAN+rVV10 single point with Bader charges (8 atoms, 200 k-points): 32 s on 4 vCPUs (Intel Xeon)."]}}